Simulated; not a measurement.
{"material": "amorphous ScYO₃ on GaN", "family": "amorphous insulators on GaN and silicon carbide", "design": {"channel": "GaN", "host": "Y", "guest": "Sc", "share": 0.5, "nitrogen": 0}, "what": "one cell of amorphous ScYO₃", "formula": "Sc20Y20O60", "method": "Quenched from the melt with the learned potential PET-MAD, which also gave the vibrations, and relaxed with its cell in r²SCAN (our DFT code). The gap with vibrations is from one snapshot, so its difference from the gap at rest is noisy. A gap is at Γ. It passes over one filled level for every 20 anions, and up to as many empty ones that are spread over fewer than ten atoms. The optical permittivity is from r²SCAN in VASP.", "check_against_measurements": {"summary": "Barriers for holes were compared with 18 photoemission values from three groups, mostly of simple oxides on GaN. A change of insulator within one group's values was 0.63 eV off, against 1.03 eV for predicting no change, but among the metal oxides alone it was hardly better than predicting no change. Barriers for electrons failed the same check (1.6 eV off, no better than no change), and oxynitrides, the interface's own dipole and the other properties are unchecked.", "properties": {"barrier for holes": {"bar": "missed, with an error in a change of 0.63 eV, where 0.5 was allowed and predicting no change gives 1.03", "least_change_taken_as_resolved": "0.65 eV"}}, "failed": {"barrier for electrons": "an error in a change of 1.63 eV, against a bar of 0.50 and 1.60 for predicting no change"}}, "known_limit": "Against 12 measured cases on GaN and SiC, ten of this method's conduction edges were within about 0.8 eV, as often high as low. MgO's was about 3 eV too low, and that of an oxide of Al and Ti 1.5 eV too high. So a change in the barrier for electrons between insulators was no better than predicting none.", "caveats": ["By our own rule, a cell is partly crystallised if its cations' strongest Bragg peak is over half a perfect crystal's. Glassy ones have 0.15 to 0.4 of it, and some lie between.", "The hybrid's gaps of these glasses can miss those of real films by about 2 eV either way. Silica's is 9.9 eV against a measured 8.9 (Afanas'ev and Stesmans, 2000), and MgO's barriers on GaN are 2.3 eV for holes and 0.1 for electrons, against a measured 1.2 and 2.8 (Supardan and colleagues, 2019)."], "quench_ps": 14.1, "partly_crystallised": false, "density_g_cm3": 4.455, "optical_permittivity_zz": 3.994, "gap_ev": {"r2scan": 4.431, "hse06": 5.489, "dielectric_dependent_pbe0": 6.238, "dielectric_dependent_pbe0_with_vibrations": 6.09}, "cations": {"Sc": {"anions_around": 5.65, "median_bond_angstrom": 2.092}, "Y": {"anions_around": 6.45, "median_bond_angstrom": 2.298}}, "largest_force_left_ev_angstrom": 0.032, "structure_from_learned_potential": {"lattice_angstrom": [[11.14, 0.0, 0.0], [0.0, 11.14, 0.0], [0.0, 0.0, 11.14]], "sites_fractional": [["O", 0.0543, 0.4956, 0.6041], ["Y", 0.5409, 0.0572, 0.6393], ["O", 0.5432, 0.0241, 0.3358], ["O", 0.1229, 0.9437, 0.0812], ["Sc", 0.7891, 0.9396, 0.999], ["Y", 0.7077, 0.1047, 0.2481], ["O", 0.4552, 0.58, 0.6453], ["Y", 0.348, 0.5705, 0.2545], ["O", 0.2967, 0.5149, 0.4516], ["O", 0.508, 0.3795, 0.9349], ["Sc", 0.0175, 0.0519, 0.7538], ["O", 0.7657, 0.1852, 0.4188], ["Y", 0.85, 0.5755, 0.5885], ["O", 0.9631, 0.189, 0.86], ["O", 0.2127, 0.9625, 0.5941], ["Sc", 0.2162, 0.8363, 0.2257], ["Sc", 0.806, 0.2468, 0.7775], ["Sc", 0.0323, 0.0388, 0.2239], ["O", 0.6879, 0.5613, 0.7667], ["Sc", 0.8915, 0.419, 0.2807], ["O", 0.8325, 0.3784, 0.6492], ["O", 0.7753, 0.4619, 0.4254], ["Y", 0.5112, 0.1788, 0.9493], ["Sc", 0.2951, 0.7005, 0.9653], ["O", 0.758, 0.3155, 0.9376], ["O", 0.9191, 0.6874, 0.731], ["O", 0.6594, 0.0514, 0.921], ["O", 0.6923, 0.8087, 0.8611], ["O", 0.4844, 0.689, 0.3874], ["Y", 0.5527, 0.4228, 0.7378], ["Y", 0.0982, 0.8277, 0.4988], ["O", 0.8818, 0.7941, 0.0667], ["Sc", 0.3285, 0.3969, 0.941], ["O", 0.9756, 0.6736, 0.4486], ["O", 0.1211, 0.1742, 0.1327], ["O", 0.7973, 0.9395, 0.3506], ["O", 0.1739, 0.2283, 0.6111], ["O", 0.9019, 0.1519, 0.6398], ["O", 0.5533, 0.203, 0.1446], ["Y", 0.8033, 0.6359, 0.9113], ["Sc", 0.0412, 0.8173, 0.9783], ["Sc", 0.7114, 0.3123, 0.5243], ["Sc", 0.295, 0.1726, 0.739], ["O", 0.708, 0.7233, 0.5756], ["O", 0.393, 0.1513, 0.5669], ["O", 0.2143, 0.7231, 0.6282], ["Y", 0.9166, 0.2434, 0.041], ["O", 0.2739, 0.9962, 0.291], ["Sc", 0.2863, 0.8766, 0.7319], ["Y", 0.2254, 0.0985, 0.4568], ["O", 0.1583, 0.7139, 0.0928], ["O", 0.4631, 0.8483, 0.601], ["O", 0.5557, 0.4006, 0.5127], ["O", 0.1853, 0.0372, 0.8252], ["O", 0.0525, 0.872, 0.3006], ["O", 0.6367, 0.2351, 0.6917], ["O", 0.6447, 0.885, 0.1065], ["Y", 0.5956, 0.7012, 0.1626], ["Sc", 0.362, 0.6816, 0.5229], ["O", 0.7868, 0.3041, 0.1915], ["O", 0.7048, 0.7008, 0.3236], ["O", 0.4156, 0.7826, 0.8522], ["Sc", 0.6104, 0.5529, 0.4027], ["O", 0.0389, 0.3772, 0.3816], ["O", 0.4333, 0.0429, 0.8005], ["Y", 0.8175, 0.8536, 0.7025], ["O", 0.2362, 0.7288, 0.3731], ["Sc", 0.053, 0.5592, 0.1042], ["Y", 0.3648, 0.3476, 0.5246], ["O", 0.3059, 0.412, 0.1173], ["Y", 0.8849, 0.763, 0.276], ["O", 0.0286, 0.1042, 0.3989], ["O", 0.0176, 0.3838, 0.1269], ["O", 0.303, 0.2224, 0.9233], ["Y", 0.1058, 0.6122, 0.7617], ["O", 0.9264, 0.9315, 0.862], ["O", 0.251, 0.5479, 0.8885], ["Sc", 0.2202, 0.0797, 0.0045], ["O", 0.3925, 0.0355, 0.06], ["Y", 0.0078, 0.3056, 0.5617], ["O", 0.1738, 0.7869, 0.8547], ["O", 0.5447, 0.504, 0.2445], ["O", 0.9119, 0.5795, 0.2091], ["O", 0.678, 0.579, 0.0441], ["O", 0.1597, 0.5225, 0.2541], ["Y", 0.5192, 0.9107, 0.9573], ["Sc", 0.8662, 0.0449, 0.4889], ["Y", 0.5638, 0.716, 0.7216], ["Sc", 0.4169, 0.104, 0.2398], ["O", 0.9638, 0.9298, 0.6024], ["Sc", 0.1146, 0.5496, 0.4275], ["O", 0.998, 0.6067, 0.9383], ["O", 0.3996, 0.7214, 0.1202], ["O", 0.3063, 0.2473, 0.3383], ["O", 0.8714, 0.0629, 0.1245], ["Y", 0.6364, 0.3943, 0.0944], ["Sc", 0.1748, 0.3337, 0.2227], ["O", 0.7082, 0.9724, 0.5825], ["Y", 0.624, 0.8525, 0.4358], ["O", 0.3704, 0.3417, 0.7273]]}, "structure_after_r2scan": {"lattice_angstrom": [[10.984, 0.056, 0.276], [0.056, 11.655, 0.055], [0.276, 0.055, 10.598]], "sites_fractional": [["O", 0.0383, 0.4994, 0.6245], ["Y", 0.5696, 0.1219, 0.5812], ["O", 0.5331, 0.0245, 0.3648], ["O", 0.1442, 0.9421, 0.0696], ["Sc", 0.7978, 0.9438, 0.011], ["Y", 0.6988, 0.0875, 0.2543], ["O", 0.5162, 0.5681, 0.5819], ["Y", 0.3337, 0.5661, 0.2493], ["O", 0.3015, 0.5147, 0.4555], ["O", 0.5101, 0.3903, 0.9393], ["Sc", 0.0316, 0.0631, 0.7419], ["O", 0.7347, 0.1572, 0.4368], ["Y", 0.8407, 0.5801, 0.6087], ["O", 0.9656, 0.209, 0.8539], ["O", 0.2252, 0.9505, 0.5743], ["Sc", 0.2258, 0.8301, 0.2094], ["Sc", 0.7796, 0.1942, 0.807], ["Sc", 0.0382, 0.0271, 0.2194], ["O", 0.6962, 0.5634, 0.7825], ["Sc", 0.9168, 0.4413, 0.2884], ["O", 0.7943, 0.3736, 0.6548], ["O", 0.7705, 0.5013, 0.4246], ["Y", 0.5276, 0.1985, 0.9523], ["Sc", 0.3007, 0.7092, 0.9493], ["O", 0.7371, 0.2859, 0.971], ["O", 0.9195, 0.7006, 0.7574], ["O", 0.6933, 0.0564, 0.9032], ["O", 0.6875, 0.8047, 0.8793], ["O", 0.4729, 0.6891, 0.3502], ["Y", 0.5911, 0.4082, 0.7201], ["Y", 0.0974, 0.8311, 0.4913], ["O", 0.8852, 0.7945, 0.0572], ["Sc", 0.3372, 0.4061, 0.9023], ["O", 0.9698, 0.6762, 0.4552], ["O", 0.1184, 0.1703, 0.1246], ["O", 0.7961, 0.9343, 0.3552], ["O", 0.1435, 0.1922, 0.6384], ["O", 0.8834, 0.1444, 0.6491], ["O", 0.5541, 0.202, 0.1622], ["Y", 0.8124, 0.6328, 0.942], ["Sc", 0.052, 0.8388, 0.9647], ["Sc", 0.7627, 0.3246, 0.4651], ["Sc", 0.3069, 0.1832, 0.7297], ["O", 0.7166, 0.7381, 0.5937], ["O", 0.3795, 0.1709, 0.5487], ["O", 0.1926, 0.6908, 0.5917], ["Y", 0.9167, 0.2445, 0.0524], ["O", 0.2667, 0.9911, 0.2848], ["Sc", 0.3181, 0.9035, 0.7217], ["Y", 0.2121, 0.1046, 0.4566], ["O", 0.1474, 0.7087, 0.0746], ["O", 0.4506, 0.8094, 0.5966], ["O", 0.5832, 0.3267, 0.5246], ["O", 0.1996, 0.0425, 0.8221], ["O", 0.0516, 0.8624, 0.2886], ["O", 0.6077, 0.2221, 0.7537], ["O", 0.636, 0.9175, 0.1149], ["Y", 0.5801, 0.7371, 0.1609], ["Sc", 0.3649, 0.6774, 0.5104], ["O", 0.7852, 0.3281, 0.2358], ["O", 0.6948, 0.7172, 0.3218], ["O", 0.4278, 0.8003, 0.8519], ["Sc", 0.6038, 0.5693, 0.4027], ["O", 0.9531, 0.3387, 0.44], ["O", 0.4403, 0.0381, 0.7627], ["Y", 0.8172, 0.861, 0.7182], ["O", 0.2293, 0.7135, 0.3532], ["Sc", 0.0736, 0.5446, 0.0882], ["Y", 0.399, 0.3537, 0.4798], ["O", 0.2657, 0.4453, 0.0893], ["Y", 0.8877, 0.7517, 0.2774], ["O", 0.0245, 0.0842, 0.3931], ["O", 0.0175, 0.3772, 0.1319], ["O", 0.317, 0.2321, 0.9227], ["Y", 0.105, 0.6181, 0.766], ["O", 0.9373, 0.9495, 0.8678], ["O", 0.2823, 0.5675, 0.8558], ["Sc", 0.2347, 0.0859, 0.9986], ["O", 0.408, 0.0468, 0.0501], ["Y", 0.9904, 0.3157, 0.6374], ["O", 0.1824, 0.7937, 0.8333], ["O", 0.507, 0.4606, 0.2924], ["O", 0.9188, 0.5868, 0.1831], ["O", 0.6597, 0.5831, 0.0785], ["O", 0.1279, 0.4868, 0.2921], ["Y", 0.5354, 0.9369, 0.9239], ["Sc", 0.8637, 0.0416, 0.4932], ["Y", 0.5671, 0.6998, 0.7296], ["Sc", 0.4152, 0.0952, 0.2411], ["O", 0.9684, 0.936, 0.6063], ["Sc", 0.1213, 0.5688, 0.4611], ["O", 0.9941, 0.5432, 0.9269], ["O", 0.382, 0.7297, 0.1192], ["O", 0.3023, 0.2403, 0.3153], ["O", 0.8743, 0.0645, 0.1275], ["Y", 0.6301, 0.3961, 0.125], ["Sc", 0.1798, 0.3254, 0.2], ["O", 0.6961, 0.9728, 0.6011], ["Y", 0.623, 0.8574, 0.455], ["O", 0.3719, 0.3553, 0.7105]]}, "run_times": ["r²SCAN and HSE06 on the channel's crystal in our DFT code (4 atoms): 11 s on 16 vCPUs (Intel Xeon).", "melt, quench and vibrations of the glass with PET-MAD, 6 runs (100 atoms): 1,968 to 2,043 s each on 4 vCPUs (AMD EPYC).", "r²SCAN relaxation of the glass in our DFT code, 6 runs (100 atoms): 74 to 296 s each on 16 vCPUs (AMD EPYC).", "levels of the glass in our DFT code, once with HSE06 and twice with dielectric-dependent PBE0, 6 runs (100 atoms): 212 to 437 s each on 16 vCPUs (AMD EPYC, Intel Xeon).", "melt and quench of the insulator on the channel with PET-MAD, 10 runs (282 atoms): 798 to 1,576 s each on 16 vCPUs (AMD EPYC, Intel Xeon).", "r²SCAN relaxation of the stack in our DFT code, 10 runs (372 atoms): 363 to 992 s each on 16 vCPUs (AMD EPYC, Intel Xeon)."]}